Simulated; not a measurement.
{"formula": "Ca3NbO6", "space_group": "P2_1/c", "property": "electric field gradients and quadrupole couplings", "method": {"name": "r²SCAN", "program": "dft", "known_error": "In our tests on 74 crystals, none a known magnet or with a U, 83 quadrupole couplings lay typically 10% from the measured ones, but small ones can be far off, and in four salts with nearly degenerate d orbitals Fe's Mössbauer splittings were mostly 1.6 to 3 times too large."}, "notes": ["The gradients are for atoms at rest. Vzz is the tensor's principal value of largest size. A coupling is the size of eQVzz/h, for the isotope's tabulated quadrupole moment Q (Stone, IAEA, INDC(NDS)-0833, 2021). A site's number counts its element's sites in the structure's order.", "The gradients are those of the magnetic state, whose order, uneven filling of the orbitals or slight distortion can give a site a gradient or an asymmetry that the structure's symmetry forbids. Where it makes a site's atoms differ, the largest is given. An NQR line leaves out the hyperfine field of that order, which would split it.", "The remaining notes are on the crystal's structure and ground state.", "Without a U, r²SCAN can turn an insulating oxide or halide with moments into a metal.", "r²SCAN can give a metal moments that are too large, or that the real one lacks, and can choose the wrong order."], "caution": "Some of these results are doubtful; see the notes after them.", "structure": {"cell": {"a": 5.61, "b": 5.891, "c": 9.712, "beta": 124.28}, "sites": [["Ca", "2a", 0, 0, 0], ["Ca", "4e", 0.2161, 0.0605, 0.7385], ["Nb", "2d", 0.5, 0, 0.5], ["O", "4e", 0.1607, 0.1816, 0.4445], ["O", "4e", 0.2451, 0.7241, 0.4197], ["O", "4e", 0.4016, 0.0616, 0.2724]], "relaxed_in": "r²SCAN", "starting_structure": "a calculated one from the Materials Project"}, "values": {"sites": {"Ca1": {"Vzz_1e21_V_per_m2": -2.92, "asymmetry": 0.54, "isotope": "43Ca", "quadrupole_coupling_size_MHz": 2.88, "highest_NQR_line_MHz": 0.6}, "Ca2": {"Vzz_1e21_V_per_m2": 2.76, "asymmetry": 0.79, "isotope": "43Ca", "quadrupole_coupling_size_MHz": 2.72, "highest_NQR_line_MHz": 0.544}, "Nb": {"Vzz_1e21_V_per_m2": 4.67, "asymmetry": 0.85, "Vzz_axis": "at 81° to its shortest bond (to O)", "isotope": "93Nb", "quadrupole_coupling_size_MHz": 36.1, "highest_NQR_line_MHz": 5.65}, "O1": {"Vzz_1e21_V_per_m2": 2.19, "asymmetry": 0.56, "isotope": "17O", "quadrupole_coupling_size_MHz": 1.36, "highest_NQR_line_MHz": 0.386}, "O2": {"Vzz_1e21_V_per_m2": 6.88, "asymmetry": 0.11, "isotope": "17O", "quadrupole_coupling_size_MHz": 4.26, "highest_NQR_line_MHz": 1.27}, "O3": {"Vzz_1e21_V_per_m2": 5.91, "asymmetry": 0.08, "isotope": "17O", "quadrupole_coupling_size_MHz": 3.66, "highest_NQR_line_MHz": 1.1}}}, "ground_state": {"method": "r²SCAN", "program": "dft", "energy_above_hull_meV_per_atom": 104, "magnetic_order": "ferromagnetic", "kind_of_order_is_decided_in_this_method": false}, "notes_on_the_results": {"notes": ["By Löwdin's projections, Nb's d orbitals hold 3.05 electrons, and dxy + dx²−y² − (dxz + dyz)/2 − dz² is +0.03, with z along the axis of Vzz. These counts move charge from anions to cations, so they compare only between sites with like neighbours, and to about 0.03 electron. A positive imbalance makes Vzz more positive, but uneven p orbitals, which aren't counted, often outweigh it.", "At Ca1, Ca2, O1, O2 and O3, a coarser mesh of k-points may change the gradient by up to a quarter, or by 0.04 × 10²¹ V/m² where it is small.", "Where the asymmetry is near 1, Vzz's sign and axis say little.", "The remaining notes are on the crystal's structure and ground state.", "The magnetic order is undecided, since the lowest states are too close to rank with confidence."]}, "run_times": {"this_property": ["r²SCAN single point with electric field gradients, 2 runs (20 atoms, spin-polarised): 46 s (350 k-points) and 84 s (756 k-points) on 16 vCPUs (AMD EPYC).", "r²SCAN single point (20 atoms, 350 k-points, spin-polarised): 60 s on 16 vCPUs (AMD EPYC).", "Together these used 51 vCPU-minutes."]}}